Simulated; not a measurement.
{"formula": "Cu5Se2S2", "space_group": "Cm", "property": "orbital make-up of the electronic states", "method": {"name": "r²SCAN, with Löwdin's projections of the states", "program": "our DFT code", "known_error": "In our tests on 61 crystals, our DFT code and VASP agreed within 0.05 eV on a centre and 1 point on a share nine times in ten, but another choice of orbitals often changes a share by 10 to 60% of itself, and typically moves a centre by 0.1 eV, or by 0.3 for an early metal's d and 0.7 for a metal's p."}, "notes": ["Our DFT code projects the states on free atoms' orbitals, made orthogonal by Löwdin's method, and our own script averages over energy, so counts and shares are approximate.", "A shell's centre is the mean energy of the middle 80% of its filled states, over all its element's atoms, and its marks are the means around their 10% and 90% points. Its count includes its share of the bonds, so a formally empty shell has one too.", "Energies are from the Fermi level, and states are counted down to −12 eV, or −17 for Se 4p and S 3p. A shell may have gaps between its marks, so its centre is a mean and needn't be a level. Weight in a distant band can pull a mark far out, and the centre too.", "Densities of states are of both spins, and are converged to about 5%, except beside narrow peaks and in dips. Those at the Fermi level are averaged over about 0.1 eV, so beside a steep edge they take in its tail.", "The rest of the states lies in shells that aren't named, such as most elements' outer s, or in no orbital, as between the atoms. Most metals' empty p shells aren't projected on, so their neighbours' counts and shares take in part of that weight.", "These states are calculated without spin–orbit coupling, which would split Se 4p."], "caution": "The crystal's structure or ground state is in some doubt; see the notes after the results.", "values": {"filled_shells": {"Cu 3d": {"electrons_per_atom": 9.6, "centre_eV": -2.61, "lower_mark_eV": -4.3, "upper_mark_eV": -1.3}, "Se 4p": {"electrons_per_atom": 4.8, "centre_eV": -3.44, "lower_mark_eV": -5.8, "upper_mark_eV": -0.5}, "S 3p": {"electrons_per_atom": 4.9, "centre_eV": -4.0, "lower_mark_eV": -6.3, "upper_mark_eV": -0.7}}, "states_at_the_fermi_level_per_eV_per_atom": 0.67, "mean_states_per_eV_per_atom_in_ranges_from_the_fermi_level": {"−1.5 to 0 eV": 0.8, "−0.3 to 0 eV": 0.68, "0 to 0.3 eV": 0.65, "0 to 1.5 eV": 0.22}, "shares_at_the_fermi_level_percent": {"Cu 3d": 40, "Se 4p": 31, "S 3p": 24, "the rest": 5}, "states_at_the_fermi_level_per_eV_per_atom_of_its_element": {"Cu 3d": 0.48, "Se 4p": 0.92, "S 3p": 0.72}}, "structure": {"cell": {"a": 8.151, "b": 17.369, "c": 5.881, "beta": 133.13}, "sites": [["Cu", "2a", 0, 0, 0], ["Cu", "2a", 0.208, 0, 0.7762], ["Cu", "4b", 0.1027, 0.1968, 1.0379], ["Cu", "4b", 0.1226, 0.1835, 0.5138], ["Cu", "4b", 0.2445, 0.3805, 0.2983], ["Cu", "4b", 0.4403, 0.1217, 0.5416], ["Se", "4b", 0.3412, 0.3819, 0.9925], ["Se", "4b", 0.3572, 0.1223, 1.0297], ["S", "2a", 0.3148, 0, 0.5063], ["S", "2a", 0.8454, 0, 0.5137], ["S", "4b", 0.3732, 0.2547, 0.5304]], "relaxed_in": "r²SCAN", "starting_structure": "a calculated one from the Alexandria database"}, "ground_state": {"method": "r²SCAN", "program": "our DFT code", "energy_above_hull_meV_per_atom": 85, "magnetic_order": "none"}, "notes_on_the_results": {"notes": ["Within 1.5 eV of the Fermi level the density of states, per eV and atom and averaged over about 0.1 eV, is highest (1.05) at the lower end of that range. Within 1.5 eV of the Fermi level it is lowest (0.000) at +1.25 eV.", "The remaining notes are on the crystal's structure and ground state.", "The crystal's relaxation moved far from the starting structure."]}, "run_times": {"this_property": ["Our DFT code, r²SCAN single point with density of states (18 atoms, 7×7×7 k-mesh, 12×12×12 k-mesh for the density of states): 2.6 min on 16 vCPUs (AMD EPYC)."]}}